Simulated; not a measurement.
{"formula": "MgGa", "space_group": "I4_1/a", "property": "plasma frequency and Fermi velocity", "method": {"name": "r²SCAN", "program": "The DFT code and BoltzTraP2 26.3.1", "known_error": "In our tests on 28 metals, its plasma frequencies missed the measured ones by 13% in the median and were mostly too high, most of all in the magnets Fe and FeSn, at 1.7 and 2.6 times the measured."}, "notes": ["BoltzTraP2 interpolated the bands from 1998 irreducible k-points. The sums over the Fermi surface are at 300 K, without spin–orbit coupling. The plasma frequency is Drude's, unscreened. All electrons are taken to have one mean free path λ, which isn't calculated. Correlations that make electrons heavier are left out.", "The remaining notes are on the crystal's structure and ground state.", "A real form can lie above another if it is made at high pressure or temperature. DFT can also misrank two forms, as r²SCAN puts rutile above anatase, and hcp Co above bcc."], "structure": {"origin_choice": 2, "cell": {"a": 10.531, "c": 5.474}, "sites": [["Mg", "16f", 0.072, 0.1188, 0.3917], ["Ga", "16f", 0.1085, 0.0514, 0.881]], "relaxed_in": "r²SCAN", "starting_structure": "a calculated one from the Materials Project"}, "values": {"plasma_frequency_eV": 4.96, "rms_fermi_velocity_1e5_m_per_s": 7.89, "resistivity_times_mean_free_path_1e-16_ohm_m2": 16.9, "lowest_plasma_frequency_eV": 4.03, "highest_plasma_frequency_eV": 5.36, "resistivity_times_mean_free_path_along_best_axis_1e-16_ohm_m2": 14.6, "resistivity_times_mean_free_path_along_worst_axis_1e-16_ohm_m2": 24.4}, "ground_state": {"method": "r²SCAN", "program": "dft", "energy_above_hull_meV_per_atom": 8, "magnetic_order": "none"}, "notes_on_the_results": {"notes": ["The plasma frequency is 5.36 eV in the ab plane and 4.03 along c, with a root mean square of 4.96.", "The resistivity times λ is 14.6 × 10⁻¹⁶ Ω m² in the ab plane and 24.4 along c, with a harmonic mean of 16.9.", "The remaining notes are on the crystal's structure and ground state.", "The crystal lies 8 meV per atom above another structure of this formula, one built by analogy with a form of CaGa, in space group Cmcm."]}, "run_times": {"this_property": ["r²SCAN single point with band energies, 9 runs (16 atoms, 160 k-points): from 9 s (bands at 50 k-points) to 98 s (bands at 1,998 k-points) on 16 vCPUs (AMD EPYC), summing to 4.6 min.", "BoltzTraP2, band interpolation and Boltzmann transport, 5 runs (16 atoms, 7 bands): from 8 s (50 irreducible k-points) to 28 s (1,998 irreducible k-points) on 4 vCPUs (AMD EPYC), summing to 64 s.", "Together these used 77 vCPU-minutes."]}}